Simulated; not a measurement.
{"material": "amorphous Al₉₄Te₆ oxide", "family": "optical oxide films and glasses", "design": {"base": "Al", "second": "Te", "second_percent": 6, "third": null, "third_percent": 0, "fourth": null, "fourth_percent": 0}, "nominal_atomic_percent": {"Al": 37.15, "O": 60.47, "Te": 2.37}, "method": "One cell of this glass, which learned potentials quenched from the melt and DFT then relaxed. One cell's values scatter about the glass's. Springs kept the hot anions from pairing. So fast a quench leaves more disorder than a real glass has, and the composition may really crystallise or unmix. VASP then calculated the cells in r²SCAN+rVV10 at one k-point, without spin. A cell counts as relaxed if no force is over 0.15 eV/Å. A learned potential proposes how the ions follow a strain or a field, and directions in which it slides are pinned. That can leave one cell's modulus a fifth too high. The moduli are Voigt's averages, an upper bound. Neighbours are counted within 1.32 times the cation's usual distance to its three nearest anions, and their means are over the cations. The mean bond length averages each kind of bond's median. The formation energy is from the elements' crystals and molecules, whose runs had their own cutoff and k-meshes, with no correction. The electrons' responses are plain r²SCAN's. The spectrum is of independent electrons on a finer mesh, with the empty bands raised by HSE06's shift. Tauc's line is fitted where α is 30,000 to 100,000 per cm, and no gap is given where it ends well below the cells' lowest transitions. The index is at 633 nm, from ε∞ in a finite field, with that spectrum's dispersion.", "check_against_measurements": {"summary": "Against measurements on dense films and bulk glasses of oxides and oxynitrides, this method's mean error, and its root-mean-square error in a change, were: density 1% low and 5% (45 cases); Young's modulus 18% low and 21% (29 cases); index 1% high and 3% (34 cases); dielectric constant κ 3% low and 37% (76 cases); Tauc gap 13% low and 23% (31 cases, and 1 with no value). Over amorphous materials of all sorts, they were 1% high and 2% for 50 bond lengths, and 1% high and 13% for 53 coordination numbers. No formation energy or thermal conductivity was compared.", "properties": {"density": {"bar": "met", "least_change_taken_as_resolved": "12%"}, "Young's modulus": {"bar": "missed, with an error in a change of 21% (23% among films), against a bar of 11% and 64% for predicting no change", "least_change_taken_as_resolved": "26%"}, "refractive index": {"bar": "missed, with an error in a change of 4.1% among films, against a bar of 3.5% and 19% for predicting no change", "least_change_taken_as_resolved": "7%"}, "dielectric constant κ": {"bar": "missed, with an error in a change of 37% (45% among films), against a bar of 15% and 90% for predicting no change", "least_change_taken_as_resolved": "57%"}, "Tauc gap": {"bar": "missed, with an error in a change of 23%, against a bar of 9% and 39% for predicting no change", "least_change_taken_as_resolved": "26%"}, "mean bond length": {"bar": "missed, with an error in a change of 2.7% among films, against a bar of 2% and 22% for predicting no change", "least_change_taken_as_resolved": "4%"}, "mean coordination number": {"bar": "missed, with an error in a change of 13% (15% among films), against a bar of 10% and 69% for predicting no change", "least_change_taken_as_resolved": "17%"}}}, "atoms_in_the_cell": {"Al": 36, "O": 60, "Te": 3}, "density_g_per_cm3": 3.463, "youngs_modulus_gpa": 147.774, "mean_coordination": 4.487, "mean_bond_length_angstrom": 1.822, "formation_energy_ev_per_atom": -3.025, "static_dielectric_constant": 8.9, "refractive_index": 1.74, "tauc_gap_ev": 5.081, "bulk_modulus_gpa": 110.18, "shear_modulus_gpa": 57.884, "electronic_dielectric_constant": 2.965, "hse06_gap_between_levels_at_gamma_ev": 4.246, "failures": [], "structure_from_the_learned_potential": {"cubic_cell_side_angstrom": 10.331, "positions_angstrom": {"Al": [[4.775, 8.547, 0.781], [7.291, 3.098, 5.538], [6.348, 1.721, 8.058], [1.815, 8.467, 0.318], [4.538, 7.872, 5.768], [5.136, 6.742, 8.491], [3.901, 9.24, 3.452], [4.989, 5.119, 4.142], [9.844, 5.044, 4.89], [9.391, 9.894, 5.305], [9.082, 0.62, 8.235], [9.967, 6.62, 2.348], [7.824, 3.836, 9.89], [4.087, 9.685, 8.532], [7.697, 6.255, 7.533], [1.077, 9.512, 7.841], [3.285, 1.63, 7.158], [7.015, 9.104, 9.06], [0.534, 9.437, 3.117], [8.381, 1.275, 3.067], [0.684, 6.65, 7.53], [2.572, 3.833, 4.455], [6.282, 6.337, 1.121], [2.591, 2.772, 1.34], [0.125, 0.797, 0.68], [3.02, 1.242, 4.136], [2.749, 4.523, 8.887], [0.917, 5.401, 0.276], [1.428, 7.562, 5.125], [2.684, 6.587, 2.455], [6.345, 0.097, 4.453], [8.04, 9.265, 1.602], [9.488, 7.719, 9.614], [4.769, 4.308, 7.087], [7.049, 4.093, 2.602], [0.046, 3.401, 2.607]], "O": [[6.06, 2.954, 6.808], [7.379, 0.199, 8.128], [3.998, 4.344, 5.477], [6.541, 4.118, 4.349], [2.262, 10.111, 3.535], [3.3, 8.958, 9.984], [7.466, 1.505, 4.785], [8.633, 3.049, 2.743], [2.332, 4.135, 0.214], [9.355, 6.978, 8.034], [4.606, 0.597, 4.407], [3.844, 1.91, 0.486], [2.562, 2.101, 5.597], [7.73, 9.265, 5.257], [4.62, 10.086, 1.91], [0.984, 9.666, 1.326], [8.11, 6.632, 5.866], [8.446, 9.032, 10.076], [2.951, 2.673, 3.09], [8.592, 2.149, 7.544], [0.688, 5.983, 5.853], [4.811, 0.863, 7.762], [5.503, 8.797, 4.535], [6.885, 7.503, 8.485], [6.048, 5.482, 7.55], [9.333, 8.367, 2.451], [5.932, 2.696, 2.242], [9.56, 3.345, 9.81], [8.253, 4.72, 8.34], [3.415, 3.208, 7.937], [7.359, 4.885, 0.867], [0.741, 8.412, 9.249], [1.544, 8.036, 6.925], [3.858, 7.876, 2.249], [8.854, 0.654, 1.372], [0.89, 2.18, 1.546], [2.008, 6.763, 0.793], [5.514, 9.54, 9.731], [9.818, 0.538, 3.85], [5.034, 6.784, 10.287], [9.758, 6.534, 0.493], [4.556, 8.231, 7.482], [2.534, 0.137, 7.792], [3.273, 5.229, 3.375], [5.854, 5.577, 2.623], [1.194, 7.136, 3.257], [1.142, 5.4, 8.743], [0.142, 0.693, 9.262], [9.945, 10.109, 6.965], [8.963, 5.769, 3.541], [3.125, 7.998, 4.813], [0.455, 4.91, 1.887], [7.124, 10.303, 2.839], [6.621, 2.633, 9.537], [5.514, 6.507, 5.18], [8.855, 3.979, 5.902], [0.744, 3.855, 4.226], [6.659, 8.053, 1.409], [0.209, 8.736, 4.775], [3.757, 5.652, 8.088]], "Te": [[9.751, 3.603, 7.842], [5.547, 1.291, 1.046], [7.227, 7.432, 4.423]]}}, "structure_relaxed_by_dft": {"cubic_cell_side_angstrom": 10.353, "positions_angstrom": {"Al": [[4.786, 8.553, 0.785], [7.307, 3.114, 5.545], [6.348, 1.713, 8.062], [1.808, 8.491, 0.32], [4.552, 7.886, 5.786], [5.149, 6.74, 8.511], [3.919, 9.27, 3.467], [5.003, 5.133, 4.154], [9.889, 5.056, 4.907], [9.422, 9.927, 5.303], [9.097, 0.634, 8.23], [10.005, 6.648, 2.369], [7.819, 3.827, 9.914], [4.089, 9.691, 8.555], [7.71, 6.266, 7.554], [1.06, 9.55, 7.881], [3.293, 1.62, 7.179], [7.029, 9.113, 9.082], [0.543, 9.47, 3.116], [8.399, 1.283, 3.056], [0.693, 6.682, 7.564], [2.585, 3.847, 4.461], [6.291, 6.341, 1.128], [2.599, 2.779, 1.343], [0.122, 0.812, 0.668], [3.029, 1.247, 4.141], [2.749, 4.52, 8.901], [0.952, 5.438, 0.294], [1.434, 7.601, 5.145], [2.703, 6.613, 2.474], [6.37, 0.108, 4.454], [8.065, 9.28, 1.607], [9.502, 7.72, 9.643], [4.78, 4.309, 7.104], [7.039, 4.081, 2.595], [0.049, 3.416, 2.61]], "O": [[6.069, 2.953, 6.815], [7.396, 0.201, 8.167], [4.008, 4.355, 5.49], [6.544, 4.116, 4.346], [2.275, 10.139, 3.528], [3.302, 8.977, 10.016], [7.484, 1.524, 4.774], [8.653, 3.062, 2.737], [2.352, 4.147, 0.216], [9.373, 6.976, 8.062], [4.619, 0.585, 4.386], [3.861, 1.91, 0.506], [2.589, 2.095, 5.612], [7.758, 9.299, 5.242], [4.644, 10.106, 1.9], [0.984, 9.703, 1.32], [8.083, 6.717, 5.899], [8.45, 9.024, 10.111], [2.948, 2.679, 3.097], [8.612, 2.154, 7.513], [0.687, 6.02, 5.876], [4.821, 0.84, 7.77], [5.536, 8.818, 4.566], [6.891, 7.509, 8.512], [6.064, 5.485, 7.554], [9.37, 8.395, 2.456], [5.953, 2.662, 2.236], [9.532, 3.271, 9.806], [8.266, 4.73, 8.376], [3.434, 3.198, 7.962], [7.363, 4.881, 0.869], [0.734, 8.417, 9.272], [1.531, 8.08, 6.947], [3.885, 7.896, 2.273], [8.879, 0.652, 1.367], [0.889, 2.196, 1.536], [2.033, 6.795, 0.811], [5.523, 9.546, 9.75], [9.838, 0.549, 3.844], [5.047, 6.796, 10.31], [9.808, 6.556, 0.513], [4.559, 8.231, 7.507], [2.533, 0.138, 7.834], [3.282, 5.245, 3.389], [5.845, 5.564, 2.615], [1.213, 7.171, 3.268], [1.155, 5.427, 8.781], [0.137, 0.66, 9.266], [9.96, 10.132, 6.97], [9.015, 5.807, 3.577], [3.135, 8.043, 4.836], [0.477, 4.924, 1.898], [7.141, 10.329, 2.832], [6.613, 2.635, 9.536], [5.529, 6.529, 5.178], [8.853, 4.034, 5.926], [0.749, 3.858, 4.241], [6.672, 8.061, 1.422], [0.225, 8.777, 4.776], [3.773, 5.644, 8.112]], "Te": [[9.736, 3.61, 7.868], [5.557, 1.273, 1.037], [7.235, 7.472, 4.435]]}}, "run_times": ["melt and quench on the learned potential PET-MAD-S 1.6 (with VASP's single points, to correct its pressure), 6 runs (99 to 101 atoms): 6,339 to 8,358 s each on 4 vCPUs (AMD EPYC).", "r²SCAN+rVV10 relaxation in VASP, 6 runs (99 to 101 atoms): 328 to 1,816 s each on 16 vCPUs (AMD EPYC).", "r²SCAN response to a field in VASP, 4 runs (99 to 101 atoms): 599 to 910 s each on 16 vCPUs (AMD EPYC).", "r²SCAN+rVV10 force constants in VASP, 4 runs (99 to 101 atoms): 339 to 673 s each on 16 vCPUs (AMD EPYC).", "r²SCAN+rVV10 elastic constants in VASP, 6 runs (99 to 101 atoms): 600 to 800 s each on 16 vCPUs (AMD EPYC).", "HSE06 levels in VASP, 4 runs (99 to 101 atoms): 74 to 117 s each on 16 vCPUs (AMD EPYC, Intel Xeon).", "r²SCAN optical spectrum in VASP, 4 runs (99 to 101 atoms): 341 to 691 s each on 16 vCPUs (AMD EPYC)."]}